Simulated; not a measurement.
{"formula": "Pb4Zr3TiO12", "space_group": "P1", "property": "point defect", "of": {"defect": "Zr on Ti's site"}, "method": {"name": "HSE06 supercell at one k-point, with the atoms held where r²SCAN left them after a search in PBEsol, and corrected for its size", "program": "VASP 6.6.1, with our DFT code for the band gap and the permittivities, and pydefect 0.10.1 for the correction", "known_error": "This sort of defect wasn't checked systematically, but donors' levels deeper than 0.1 eV were 0.3 eV from measured ones on average, and anion vacancies' 0.5 eV; it binds localised holes less deeply than our study in r²SCAN, by up to 2 eV in the widest gaps."}, "notes": ["Charges from +2 to −2 were calculated, in a supercell of 60 atoms whose images lie 10.1 Å apart. There, at one mean-value k-point, away from Γ, VASP relaxed 16 defect structures with PBEsol, and then, with r²SCAN, the best at each charge that the defect held. A relaxation stops, often at its first step in the second functional, once it is predicted to gain under 4 meV more in the first or 8 meV in the second, and that gain is counted. One that runs out of steps may have up to 50 meV left. The size correction (after Kumagai and Oba) uses a static permittivity of 36 to 136 by axis.", "An electron that might trap itself beside it wasn't sought.", "The remaining notes are on the crystal's structure and ground state.", "In a wide-gap oxide of Ti, V, Nb, Ta, Mo or W, the gap in r²SCAN is typically 0 to 15% below the measured edge of absorption, by our tests.", "With spin–orbit coupling a gap in r²SCAN is usually too narrow, so it needn't be nearer the real one than the gap without."], "caution": "Some of these results are doubtful; see the notes after them.", "values": {"stable_charges": null, "transition_levels": null}, "structure": {"cell": {"a": 5.81, "b": 5.876, "c": 10.075, "alpha": 73.4, "beta": 90.15, "gamma": 60.12}, "sites": [["Pb", "1a", 0, 0, 0], ["Pb", "1a", 0.2376, 0.5019, 0.7444], ["Pb", "1a", 0.4798, 0.0087, 0.476], ["Pb", "1a", 0.7277, 0.5178, 0.2364], ["Zr", "1a", 0.1369, 0.6946, 0.3721], ["Zr", "1a", 0.6442, 0.6903, 0.8777], ["Zr", "1a", 0.892, 0.1885, 0.6255], ["Ti", "1a", 0.3901, 0.1994, 0.1219], ["O", "1a", 0.0122, 0.8871, 0.5159], ["O", "1a", 0.0321, 0.3847, 0.0228], ["O", "1a", 0.0361, 0.3901, 0.4848], ["O", "1a", 0.2971, 0.8864, 0.7402], ["O", "1a", 0.3059, 0.9024, 0.2602], ["O", "1a", 0.3111, 0.3876, 0.2541], ["O", "1a", 0.5038, 0.9061, 0.0148], ["O", "1a", 0.5144, 0.39, 0.5116], ["O", "1a", 0.5263, 0.3901, -0.0004], ["O", "1a", 0.7748, 0.9036, 0.2382], ["O", "1a", 0.8227, 0.8853, 0.7706], ["O", "1a", 0.82, 0.3858, 0.7708]], "relaxed_in": "r²SCAN", "starting_structure": "a calculated one from the Materials Project"}, "ground_state": {"method": "r²SCAN", "program": "our DFT code", "energy_above_hull_meV_per_atom": 35, "magnetic_order": "none"}, "notes_on_the_results": {"notes": ["VASP then ran HSE06 on two of the defect's structures and on the perfect cell, with the atoms held. Those are the states that were stable in r²SCAN or might become so, with any other spin that lay lowest in PBEsol but that neither of the two could hold, and the hybrid hasn't tested any other charge. The valence-band top is the perfect cell's highest level, moved by r²SCAN's step from its k-point to the true top, and the gap of 4.0 eV is HSE06's by our DFT code. These values leave out spin–orbit coupling, which narrows the ground state's gap by 0.10 eV.", "Its levels in HSE06 aren't settled, since the study in r²SCAN, with self-interaction taken out, traps a hole on it, and the hybrid binds it less than that study does, and by under 0.6 eV if at all, on a structure from that study.", "Counting from the valence-band top, the study from r²SCAN's energies, in the same gap, has (+1/0) at 0.34 eV. That study's energy at a charge of +1 isn't plain r²SCAN's, whose self-interaction tends to spread a carrier. The trapped hole's energy is taken from its orbital, as calculated in the same structure without that carrier. Not all of that study's levels are settled.", "These further numbers aren't settled. By HSE06's own states, at +1 and 0, (+1/0) lies 0.10 eV above the valence-band top.", "Another form of this crystal is 4 meV per atom lower, so this one may be unstable to a distortion that this supercell can't hold."]}, "run_times": {"this_property": ["Our DFT code, r²SCAN single point (20 atoms, 32 k-points): 38 s on 4 vCPUs (Intel Xeon).", "Our DFT code, HSE06 single point with band energies (20 atoms, 24 k-points, bands at 3 k-points): 2.1 min on 16 vCPUs (AMD EPYC).", "Our DFT code, r²SCAN single point with band energies (20 atoms, 75 k-points, bands at 4 k-points): 14 s on 16 vCPUs (AMD EPYC).", "Our DFT code, r²SCAN DFPT Γ-point phonons, permittivity and Born charges with their ground state (20 atoms, 32 k-points, further k-points of its own for the field's response): 1.8 min on 16 vCPUs (AMD EPYC).", "Our DFT code, r²SCAN DFPT Γ-point phonons with their ground state (20 atoms, 140 k-points): 4.0 min on 16 vCPUs (AMD EPYC).", "pydefect, finite-size charge corrections, 22 runs: 1 to 4 s each on 4 vCPUs (AMD EPYC), summing to 45 s.", "Its runs, timed or not, include those on the perfect crystal, and the semilocal search for the defect's structures."]}}